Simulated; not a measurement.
{"formula": "Sr3Cu2Fe2O5Se2", "space_group": "I4/mmm", "property": "lattice thermal conductivity", "of": {"temperature_K": 300}, "method": {"name": "the phonons' Boltzmann equation with three-phonon, four-phonon and isotope scattering but none by spins, and wave-like tunnelling between branches, on forces from r²SCAN", "program": "The DFT code, phono3py 4.13 and FourPhonon 1.3, with our own scripts for the force constants", "known_error": "In our tests near 300 K, some in PBEsol, crystals that were too anharmonic for this method or had imaginary modes came out at 0.3 to 4 times the measured value."}, "notes": ["The crystal is taken as perfectly ordered, and any mixing of its elements on one kind of site, as in a solid solution, would usually lower the conductivity, and greatly if their masses differ widely.", "An element's sites are numbered in the order in which the structure lists them.", "Wavevectors q are in the reciprocal axes of the conventional cell.", "The remaining notes are on the crystal's structure and ground state.", "r²SCAN can choose the wrong magnetic order, or give one to a crystal that really has none."], "caution": "Some of these results are doubtful; see the notes after them.", "structure": {"cell": {"a": 3.943, "c": 27.14}, "sites": [["Sr", "2a", 0, 0, 0], ["Sr", "4e", 0, 0, 0.1367], ["Cu", "4d", 0, 0.5, 0.25], ["Fe", "4e", 0, 0, 0.4311], ["O", "2b", 0, 0, 0.5], ["O", "8g", 0, 0.5, 0.0783], ["Se", "4e", 0, 0, 0.3064]], "relaxed_in": "r²SCAN", "starting_structure": "a calculated one from the Materials Project"}, "values": {"conductivity_W_per_m_K": null}, "ground_state": {"method": "r²SCAN", "program": "dft", "energy_above_hull_meV_per_atom": 0, "magnetic_order": "antiferromagnetic"}, "notes_on_the_results": {"notes": ["The conductivity isn't settled, since at 300 K the calculated widths of its phonons are on average 9.0% of their frequencies, and we trust this perturbation theory only up to 8%. The fitted force constants give no imaginary phonon.", "The solution itself came to 1.76 W/(m K), as a mean over directions. That and the figures below may be far off, and count as no values. In our tests, crystals that were too anharmonic mostly came out at 0.4 to 0.9 times their measured conductivities, but CuI at 4 times. The force constants were fitted to the forces in 38 randomly displaced supercells, with Born charges found by perturbation theory with PBEsol+U, on the crystal as relaxed in that, with a U of 3.5 eV on Fe.", "By direction, the solution came to 2.05 W/(m K) in the plane of a and b, and 1.17 along c. These values by direction aren't settled, since the mesh of phonons is too coarse for them.", "The forces are those of the antiferromagnetic state that was calculated, at 0 K. Its spins then have less symmetry than the crystal, so the fit averages the force constants over their domains, and misses the harmonic forces by 0.9%. Heat that the spins carry is left out, and so is their scattering of phonons. That scattering would lower the lattice's part, above all where the spins are disordered. In our test at 300 K, MnF₂, MnO and MnTe, and NiO and Fe₂O₃ with a U, came out at 0.7 to 1.4 times their measured conductivities, but Cr₂O₃ at 3.4 times.", "The heat capacity is 2.42 MJ/(m³ K). In displacements as large as classical thermal motion's, the cubic forces are 18% of the harmonic ones. The strongest bonds set that figure, which says little of a loosely held atom. Over all the modes, most of which carry little heat, the phonons' widths are on average 9.0% of their frequencies. Four-phonon collisions make 18% of the scattering of those that carry the heat.", "Half of the heat is carried by phonons below 132 cm⁻¹, and nine tenths below 390, in a spectrum that reaches 761 and whose widest gap runs from 605 to 713. Half is carried by free paths of over 1.8 nm, in modes that hold 5.9% of the heat capacity. Half is carried by phonons that are faster than 2.5 km/s, and half by those that live longer than 1.0 ps. These medians follow whichever modes still carry the heat, so more scattering can raise them.", "By frequency, in steps of 50 cm⁻¹ from zero, the shares of the heat are 32, 8, 12, 4, 9, 10, 11, 4 and 5%, with 4% above 450. By branch, counted from the lowest at each wavevector, the first 6 carry 8, 8, 18, 1, 1 and 0%, and the other 36 together 63%.", "These are the 8 modes with the largest shares of the heat on this mesh of 486 wavevectors, each with its number of equivalent wavevectors, its frequency, speed and lifetime, and their joint share: branch 3 at q = (0, 0, 1/3), ×2, 18 cm⁻¹, 4.5 km/s, 170 ps, 14.5%; branch 3 at q = (0, 0, 2/3), ×2, 37 cm⁻¹, 4.3 km/s, 27 ps, 2.5%; branch 2 at q = (1/9, 0, 1/3), ×8, 32 cm⁻¹, 2.5 km/s, 6.6 ps, 2.0%; branch 1 at q = (1/9, 0, 2/3), ×8, 30 cm⁻¹, 2.0 km/s, 11 ps, 1.5%; branch 2 at q = (1/9, 0, 0), ×4, 31 cm⁻¹, 2.6 km/s, 7.9 ps, 1.5%; branch 1 at q = (1/9, 1/9, 1/3), ×8, 33 cm⁻¹, 2.0 km/s, 9.6 ps, 1.4%; branch 1 at q = (1/9, 0, 1/3), ×8, 27 cm⁻¹, 2.6 km/s, 4.0 ps, 1.3%; branch 1 at q = (1/9, 1/9, 0), ×4, 31 cm⁻¹, 2.0 km/s, 13 ps, 1.0%. The modes nearest Γ also stand for the longer waves that the mesh misses, so their shares, and those of the lowest frequencies, depend on the mesh. The four-phonon rates are sampled at random, so the lifetime and share of a mode that is scattered mostly that way can be far off.", "It would be 30% higher without four-phonon scattering, the same with one isotope of each element, and the same by relaxation times, which treat every collision as resisting the flow. Tunnelling between modes gives 23% of it, or 0.40 W/(m K), which is left out of the shares of the heat above. Our own correction for the longest sound waves, which phono3py's mesh samples poorly, has taken 3% off the conductivity. In grains of 100 nm, whose walls scatter every phonon, it is 1.53 W/(m K), or 87% as much. Of the heat in those grains, tunnelling aside, half is carried below 206 cm⁻¹ and nine tenths below 403, and the lowest three branches carry 22%. Tunnelling isn't calculated again for the mean values without four-phonon scattering, with one isotope of each element and in grains, but is held at 0.40 W/(m K).", "By the fitted force constants, the lowest optical mode at Γ is 51 cm⁻¹, moving the atoms mostly perpendicular to c, with 44% of its kinetic energy on Cu, 32% on Se and 18% on Sr (18% on Sr2); and the lowest mode of the waves that double the cell, at the zone-boundary point q = (0, 0, 1), is 29 cm⁻¹, moving the atoms mostly perpendicular to c, with 43% of its kinetic energy on Sr (25% on Sr2 and 18% on Sr1), 19% on Fe, 14% on Se, 13% on O (10% on O2) and 11% on Cu. Under 40 cm⁻¹ the fit can be off by tens of cm⁻¹, and can hide a weak instability.", "At 300 K its phonons are strongly damped. Heat then also shifts their frequencies, which is left out, and can change the value by a third or more.", "A separate calculation of its harmonic spectrum, by frozen waves, found no imaginary mode at its own wavevectors.", "The remaining notes are on the crystal's structure and ground state.", "Without a U, the gap in r²SCAN of a compound with moments on an open d shell can be several times too narrow."]}, "run_times": {"this_property": ["Drawing of randomly displaced supercells: 2 s on 4 vCPUs (Intel Xeon).", "r²SCAN single point, 42 runs (spin-polarised): from 50 s (84 atoms, 6 k-points) to 9.4 min (140 atoms, 16 k-points) on 16 vCPUs, summing to 98 min.", "PBEsol+U single point (28 atoms, 20 k-points, spin-polarised): 26 s on 4 vCPUs (AMD EPYC).", "PBEsol+U single point, 2 runs (28 atoms, spin-polarised): 20 s (100 k-points) and 49 s (160 k-points) on 16 vCPUs (AMD EPYC).", "PBEsol+U relaxation (28 atoms, 60 k-points, spin-polarised, 6 steps): 41 s on 16 vCPUs (AMD EPYC).", "PBEsol+U single point with band energies, 2 runs (28 atoms, 100 k-points, spin-polarised): 37 s (bands at 19 k-points) and 63 s (bands at 78 k-points) on 16 vCPUs.", "PBEsol+U DFPT permittivity and Born charges with their ground state (28 atoms, 100 k-points, 384-point k-mesh for the field's response in a reduced basis, spin-polarised): 34 min on 32 vCPUs (Intel Xeon).", "phono3py and FourPhonon, phonon Boltzmann transport with three-phonon scattering and randomly sampled four-phonon processes, after a fit of force constants to given forces (14 atoms, 486 three-phonon q-points): 2.8 min on 16 vCPUs (Intel Xeon).", "Together these used 46 vCPU-hours."]}}